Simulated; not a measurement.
{"formula": "YTiRu2", "space_group": "P4/mmm", "property": "Mössbauer parameters", "of": {"nucleus": "99Ru"}, "method": {"name": "r²SCAN", "program": "dft", "known_error": "In our tests its isomer shifts missed 11 measured ones by 0.06 mm/s on average, of a range of 1.9."}, "notes": ["The parameters are for atoms at rest. Velocities are for the γ ray of 89.4 keV. The coupling is eQVzz, for the excited level's tabulated quadrupole moment Q of +231 mb (Stone, IAEA, INDC(NDS)-0833, 2021).", "The isomer shift is against Ru metal, from the density at the nucleus by a straight line that is fitted to the measured shifts of 11 sites. Four of those are complex ions, which we calculated in salts of our own choice. We haven't compared this nucleus's calculated couplings with measured ones."], "structure": {"cell": {"a": 3.19, "c": 6.622}, "sites": [["Y", "1a", 0, 0, 0], ["Ti", "1b", 0, 0, 0.5], ["Ru", "2h", 0.5, 0.5, 0.2815]], "relaxed_in": "r²SCAN", "starting_structure": "a calculated one from the Alexandria database"}, "values": {"sites": {"Ru": {"isomer_shift_mm_per_s": -0.07, "quadrupole_coupling_mm_per_s": 0.16, "Vzz_1e21_V_per_m2": 2.07, "asymmetry": 0, "Vzz_axis": "along c (towards a neighbouring Ru)"}}}, "ground_state": {"method": "r²SCAN", "program": "dft", "energy_above_hull_meV_per_atom": 74, "magnetic_order": "none"}, "notes_on_the_results": {"notes": ["By Löwdin's projections, Ru's d orbitals hold 7.50 electrons, and dxy + dx²−y² − (dxz + dyz)/2 − dz² is −0.02, with z along the axis of Vzz. These counts move charge from anions to cations, so they compare only between sites with like neighbours, and to about 0.03 electron. A positive imbalance makes Vzz more positive, but uneven p orbitals, which aren't counted, often outweigh it."]}, "run_times": {"this_property": ["r²SCAN single point with electric field gradients (4 atoms, 14,872 k-points): 13 s on 16 vCPUs (AMD EPYC).", "r²SCAN single point with electric field gradients (4 atoms, 5,776 k-points): 13 s on 4 vCPUs (AMD EPYC).", "r²SCAN single point (4 atoms, 3,150 k-points): 18 s on 4 vCPUs (AMD EPYC).", "Together these used 5.5 vCPU-minutes."]}}